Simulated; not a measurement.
{"formula": "MgIrGa", "space_group": "P-6m2", "property": "orbital make-up of the electronic states", "method": {"name": "r²SCAN, with Löwdin's projections of the states", "program": "our DFT code", "known_error": "In our tests on 61 crystals, our DFT code and VASP agreed within 0.05 eV on a centre and 1 point on a share nine times in ten, but another choice of orbitals often changes a share by 10 to 60% of itself, and typically moves a centre by 0.1 eV, or by 0.3 for an early metal's d and 0.7 for a metal's p."}, "notes": ["Our DFT code projects the states on free atoms' orbitals, made orthogonal by Löwdin's method, and our own script averages over energy, so counts and shares are approximate.", "A shell's centre is the mean energy of the middle 80% of its filled states, over all its element's atoms, and its marks are the means around their 10% and 90% points. Its count includes its share of the bonds, so a formally empty shell has one too.", "Energies are from the Fermi level, and states are counted down to −12 eV, or −17 for Ga 4s and Ga 4p. A shell may have gaps between its marks, so its centre is a mean and needn't be a level. Weight in a distant band can pull a mark far out, and the centre too.", "Densities of states are of both spins, and are converged to about 5%, except beside narrow peaks and in dips. Those at the Fermi level are averaged over about 0.1 eV, so beside a steep edge they take in its tail.", "The rest of the states lies in shells that aren't named, such as most elements' outer s, or in no orbital, as between the atoms. Most metals' empty p shells aren't projected on, so their neighbours' counts and shares take in part of that weight.", "These states are calculated without spin–orbit coupling, which would split Ir 5d."], "structure": {"cell": {"a": 4.26, "c": 3.027}, "sites": [["Mg", "1a", 0, 0, 0], ["Ir", "1d", "1/3", "2/3", 0.5], ["Ga", "1f", "2/3", "1/3", 0.5]], "relaxed_in": "r²SCAN", "starting_structure": "a calculated one from the Alexandria database"}, "values": {"filled_shells": {"Ir 5d": {"electrons_per_atom": 8.3, "centre_eV": -2.62, "lower_mark_eV": -4.5, "upper_mark_eV": -1.1}, "Ga 4s": {"electrons_per_atom": 1.3, "centre_eV": -7.01, "lower_mark_eV": -9.4, "upper_mark_eV": -2.1}, "Ga 4p": {"electrons_per_atom": 2.5, "centre_eV": -3.87, "lower_mark_eV": -7.1, "upper_mark_eV": -1.0}}, "states_at_the_fermi_level_per_eV_per_atom": 0.29, "mean_states_per_eV_per_atom_in_ranges_from_the_fermi_level": {"−1.5 to 0 eV": 0.55, "−0.3 to 0 eV": 0.3, "0 to 0.3 eV": 0.29, "0 to 1.5 eV": 0.3}, "shares_at_the_fermi_level_percent": {"Ir 5d": 45, "Ga 4p": 33, "Ga 4s": 8, "the rest": 13}, "states_at_the_fermi_level_per_eV_per_atom_of_its_element": {"Ir 5d": 0.39, "Ga 4s": 0.073, "Ga 4p": 0.29}}, "ground_state": {"method": "r²SCAN", "program": "our DFT code", "energy_above_hull_meV_per_atom": 49, "magnetic_order": "none"}, "notes_on_the_results": {"notes": ["Within 1.5 eV of the Fermi level the density of states, per eV and atom and averaged over about 0.1 eV, is highest (1.03) at −1.30 eV. Within 1.5 eV of the Fermi level it is lowest (0.27) at +0.75 eV.", "The remaining notes are on the crystal's structure and ground state.", "Another structure of this formula, one from Alexandria in space group I2_12_12_1, lies 18 meV per atom below the crystal."]}, "run_times": {"this_property": ["Our DFT code, r²SCAN single point with density of states (3 atoms, 1,200 k-points, 7,128-point k-mesh for the density of states): 31 s on 4 vCPUs (Intel Xeon)."]}}